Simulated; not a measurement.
{"formula": "Ti3MnC2As2", "space_group": "P3m1", "property": "magnetic moments under pressure", "method": {"name": "r²SCAN, from cells of slightly less and more volume with the shape and atoms relaxed, at 0 K", "program": "dft", "known_error": "In our tests of r²SCAN on three strongly magnetic metals, the net moment's fall with pressure was within 12% of the measured one in two of them, but three times too small in YFe₂, and in 29 crystals whose d ln m/d ln V was 1 or more, another meta-GGA found no magnetic order in half, and typically differed by a factor of two in the rest."}, "notes": ["The remaining notes are on the crystal's structure and ground state.", "r²SCAN can give a metal moments that are too large, or that the real one lacks, and can choose the wrong order."], "caution": "The crystal's structure or ground state is in some doubt; see the notes after the results.", "values": {"log_moment_slope_with_log_volume": 1.86, "hydrostatic_bulk_modulus_GPa": 168}, "structure": {"cell": {"a": 3.196, "c": 11.556}, "sites": [["Ti", "1a", 0, 0, 0], ["Ti", "1a", 0, 0, 0.3188], ["Ti", "1b", "1/3", "2/3", 0.5147], ["Mn", "1b", "1/3", "2/3", 0.8193], ["C", "1c", "2/3", "1/3", 0.4169], ["C", "1c", "2/3", "1/3", 0.9062], ["As", "1a", 0, 0, 0.6785], ["As", "1b", "1/3", "2/3", 0.1595]], "relaxed_in": "r²SCAN", "starting_structure": "a calculated one from the Open Quantum Materials Database"}, "ground_state": {"method": "r²SCAN", "program": "dft", "energy_above_hull_meV_per_atom": 93, "magnetic_order": "ferromagnetic", "kind_of_order_is_decided_in_this_method": false}, "notes_on_the_results": {"notes": ["With 2% less and more volume (steps of 0.02 in ln V), and the shape and atoms relaxed, in the same magnetic order, the pressure changes by +3.52 and −3.19 GPa, which is a bulk modulus of 168 GPa. Each 1% of volume changes a by 0.36% and c by 0.28%.", "The integral of the spin density's size, which is 0.40 μB per atom, changes by −3.56% when squeezed and by +3.90% when stretched, so d ln m/d ln V is 1.86. The net moment changes by −0.116 and +0.121 μB per formula unit.", "The remaining notes are on the crystal's structure and ground state.", "The magnetic order is undecided, since the lowest states are too close to rank with confidence."]}, "run_times": {"this_property": ["r²SCAN relaxation in a fixed cell, 5 runs (8 atoms, 972 k-points, spin-polarised): from 16 s (2 steps) to 65 s (4 steps) on 16 vCPUs, summing to 2.7 min."]}}